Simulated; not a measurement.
{"formula": "La2Mg4NiAu", "space_group": "Amm2", "property": "Bader charges", "method": {"name": "r²SCAN, with Bader's analysis of the density", "program": "our DFT code", "known_error": "In our tests on over 100 crystals, our DFT code's and VASP's mean charges of an element differed by 0.01 e in the median, and by about 0.3 e at most, in perchlorates, where our DFT code's match a calculation with all the electrons."}, "notes": ["Sites are numbered by element in the order of the structure's list, and are given only where an element's atoms differ by 0.05 e or more.", "A Bader charge is not an oxidation state: in a salt it's usually smaller, and in an alloy it also counts how the atoms share the space.", "Our own script averages the atoms' charges, and gives any maximum of the density on a bond between two like atoms of a non-metal or metalloid to those atoms.", "Electrons between the atoms, as in an electride, count as an atom's unless the density has a maximum there.", "The values leave out spin–orbit coupling."], "values": {"mean_charges_e": {"La": 1.11, "Mg": 0.94, "Ni": -3.02, "Au": -2.99}, "charges_of_unlike_sites_e": {"La1": 1.0, "La2": 1.22, "Mg1": 1.08, "Mg2": 0.81}, "mean_basin_volumes_Å3": {"La": 27.2, "Mg": 13.0, "Ni": 39.4, "Au": 43.1}}, "structure": {"cell": {"a": 8.17, "b": 4.484, "c": 10.316}, "sites": [["La", "2a", 0, 0, 0], ["La", "2b", 0.5, 0, 0.1073], ["Mg", "4c", 0.187, 0, 0.7054], ["Mg", "4c", 0.2953, 0, 0.3927], ["Ni", "2a", 0, 0, 0.2627], ["Au", "2b", 0.5, 0, 0.8191]], "relaxed_in": "r²SCAN", "starting_structure": "a calculated one from the Open Quantum Materials Database"}, "ground_state": {"method": "r²SCAN", "program": "our DFT code", "energy_above_hull_meV_per_atom": 5, "magnetic_order": "none"}, "run_times": {"this_property": ["Our DFT code, r²SCAN single point with Bader charges (8 atoms, 480 k-points): 52 s on 4 vCPUs (AMD EPYC)."]}}